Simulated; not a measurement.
{"film": "amorphous In–Ga–Zn oxide (In:Ga:Zn = 4:1:1)", "defect": "two H in an oxygen vacancy", "method": "Plane-wave PAW DFT in VASP 6.6.1, with the potentials In_d, Ga_d_GW, Zn, O and H, at 450 eV, in a periodic amorphous cell of about 72 metal atoms, made self-consistent at the one k-point (¼, ¼, ¼). Each run begins with a rough one in PBEsol, which in a charged cell gives a BRMIX warning, as it starts from neutral atoms. Every run is a single point at a structure that r²SCAN relaxed in our DFT code, in a cell that a learned potential had quenched. A defect's structure is a minimum from a search about one site. It needn't be the lowest there, nor its charge the stable one. The cell has one defect for about 100 O, and a uniform background cancels any charge. Its O are matched to the perfect film's by the least movement, which also names any vacant site, and a distance from the defect is from the nearest of that site and its H. r²SCAN and LAK are meta-GGAs, and HSE06 is a screened hybrid. A quadrupole coupling, as NMR sees it, is C_Q = eQV_zz/h, where V_zz is the largest principal value in size of the electric field gradient at the nucleus, with the atoms at rest and no spin. η is that tensor's asymmetry, from 0 to 1, and near 1 the sign of C_Q means little. Q is 2.85783 for ²H, −25.58 for ¹⁷O, 772 for ¹¹⁵In, 107 for ⁷¹Ga and 122 for ⁶⁷Zn, in mb (Pyykkö, Mol. Phys. 116, 1328, 2018), the last good to 8%. The cores are frozen, so their polarisation is left out. The atoms described are any H, any hydroxyl's O, the nearest metal to any H on metal and, where electrons are trapped, the nearby metal or pair of metals whose spheres gain most s electrons in r²SCAN. Beside an H, those must also match the metals that hold the electrons in our DFT code. If that leaves no O or no metal, the most changed one is added, which is that within 4 Å whose 1s level the defect moves most, up or down. In, Ga and Zn count as bonded to O within 2.65, 2.35 and 2.5 Å, and to H within 2.45, 2.2 and 2.25, and H to O within 1.3.", "film's_making": "The film is modelled by 7 cubic, periodic and stoichiometric cells of 174 atoms, with no surface and no hydrogen of their own. A learned potential cooled each from a melt, at 10 K/ps from 1,900 to 700 K, at no pressure. 1 more of this film's cells was dropped for beginning to crystallise. r²SCAN relaxed the cells to zero pressure, though a cube keeps a shear stress of about 1 GPa, and aged them: it put a vacancy (neutral, and +2) or a proton at each O, or a hydride beside each metal atom, relaxed, undid that and relaxed again, and kept any form that was over 0.04 eV lower with no O–O or metal–metal bond. A wider search can still find lower ones. A sputtered or ALD film isn't made so, and its structure may differ.", "known_errors": "Against PySCF's r²SCAN with all electrons in 11 small molecules, the gradients at In, Ga and Zn were on average 10 to 12% too small with the usual potentials, and 2 to 4% with semicore ones, which free the next s and p shells. With either they were about 4% too small at O, and 3% too large at H. In four cells of amorphous InGaZnO₄, semicore potentials raised In's by 10%, Ga's by 9% and Zn's by 4%. No value here is corrected for that. In five defects' cells with the usual potentials, a cutoff of 600 eV or four k-points moved an element's in r²SCAN by under 1% on average. No larger cell was tried, and no second code has repeated a film.", "lab_check": "Against seven measured couplings of Zn, Ga and O in crystalline oxides and hydroxides, r²SCAN's median miss was 20%, which misses our bar of 15%, LAK's 20% and HSE06's 18%. r²SCAN's were 20 to 26% too small at three Ga, 43% at the one Zn, and up to 17% too large at three O. With semicore potentials, which we tried afterwards, its median miss was 18%. We found none at In or H, or in a film.", "series": "Quadrupole couplings: pairs of H in oxygen vacancies in amorphous In–Ga–Zn oxide (In:Ga:Zn = 4:1:1)", "cell": {"name": "cell 1, site 98", "atoms_with_no_defect": "In48 Ga12 Zn12 O102", "side_Å": 13.16, "film's_density_g/cm³": 6.37}, "charge": "0", "hydrogen_is": "two H on metals", "metals_about_the_vacant_site_in_the_perfect_film": "In4", "atoms_within_4_Å_of_the_defect_or_described_below,_by_their_numbers_in_this_cell,_xyz_in_Å": "the vacant site: 0.27 -0.03 0.06; H 173: 0.00 0.00 0.00; H 174: 1.39 -2.31 0.15; In 12: 1.32 -4.11 0.57; In 0: 2.33 -0.82 -0.66; In 29: -0.46 1.16 -1.62; In 7: -1.04 -1.68 0.60; In 23: 0.49 0.74 2.15; O 105: 2.33 0.03 1.21; O 116: 2.47 -2.55 -2.06; O 153: 1.15 -0.16 -2.35; O 142: 1.92 -3.45 2.50; O 168: -0.73 -3.70 1.07; O 111: -2.61 -0.36 0.69; O 149: -1.19 2.48 -0.09; O 135: -0.84 -2.31 -1.49; O 123: -0.36 -1.15 2.54; O 154: -2.14 0.27 -2.42; In 35: 0.56 -2.17 -3.00; O 167: 1.15 2.67 1.77; O 118: 1.55 -5.44 -1.13; O 129: -1.55 1.37 2.77; In 21: -2.89 1.81 1.23; O 172: 0.74 2.65 -2.36; In 20: 0.46 -2.64 3.72; In 39: -3.53 -0.37 -1.08; O 93: 4.28 -0.41 -1.26; O 148: 1.85 -6.01 1.44; In 22: 2.57 -4.60 -2.88", "about_this_form": ["The film doesn't go back once this defect is undone, so its changes include a lasting rearrangement."], "nuclei": [{"nucleus": "²H of atom 173", "is": "an H on metal", "neighbours_(and_how_many_O_each_metal_has)": "In at 2.05 Å (4 O), In at 2.06 Å (4 O), In at 2.32 Å (5 O); nearest O at 2.62 and 2.62 Å", "C_Q_MHz": {"r²SCAN": 0.026, "LAK": 0.027, "HSE06": 0.027}, "η": {"r²SCAN": 0.55, "LAK": 0.54, "HSE06": 0.56}}, {"nucleus": "²H of atom 174", "is": "an H on metal", "neighbours_(and_how_many_O_each_metal_has)": "In at 1.84 Å (4 O), In at 1.94 Å (4 O); nearest O at 2.47 and 2.66 Å", "C_Q_MHz": {"r²SCAN": 0.066, "LAK": 0.069, "HSE06": 0.068}, "η": {"r²SCAN": 0.29, "LAK": 0.29, "HSE06": 0.29}}, {"nucleus": "¹⁷O of atom 123", "is": "the most changed O within 4 Å", "neighbours_(and_how_many_O_each_metal_has)": "In at 2.07 Å (5 O), In at 2.10 Å (5 O), In at 2.12 Å (4 O), In at 2.53 Å (6 O)", "from_the_defect_Å": 2.79, "in_the_perfect_film": "In at 2.11 Å (4 O), In at 2.19 Å (5 O), In at 2.20 Å (6 O), In at 2.21 Å (5 O)", "moved_from_there_Å": 0.1, "in_the_perfect_film_in_r²SCAN": {"C_Q_MHz": -1.53, "η": 0.7}, "C_Q_MHz": {"r²SCAN": 2.72, "LAK": 2.48, "HSE06": 2.9}, "η": {"r²SCAN": 0.61, "LAK": 0.62, "HSE06": 0.64}}, {"nucleus": "¹¹⁵In of atom 29", "is": "the nearest metal to an H on metal", "neighbours": "O at 2.06, 2.06, 2.16 and 2.20 Å; H at 2.05 Å; nearest metal Ga at 3.23 Å", "from_the_defect_Å": 2.05, "in_the_perfect_film": "O at 2.08, 2.08, 2.14, 2.17 and 2.25 Å; nearest metal Ga at 3.26 Å", "moved_from_there_Å": 0.05, "in_the_perfect_film_in_r²SCAN": {"C_Q_MHz": -87, "η": 0.99}, "C_Q_MHz": {"r²SCAN": 208, "LAK": 207, "HSE06": 219}, "η": {"r²SCAN": 0.81, "LAK": 0.81, "HSE06": 0.81}}, {"nucleus": "¹¹⁵In of atom 12", "is": "the nearest metal to an H on metal", "neighbours": "O at 2.13, 2.14, 2.16 and 2.17 Å; H at 1.84 Å; nearest metal In at 3.17 Å", "from_the_defect_Å": 1.84, "in_the_perfect_film": "O at 2.13, 2.13, 2.13, 2.15 and 2.17 Å; nearest metal Zn at 3.18 Å", "moved_from_there_Å": 0.25, "in_the_perfect_film_in_r²SCAN": {"C_Q_MHz": 212, "η": 0.39}, "C_Q_MHz": {"r²SCAN": 259, "LAK": 256, "HSE06": 270}, "η": {"r²SCAN": 0.56, "LAK": 0.56, "HSE06": 0.55}}], "other_atoms_within_4_Å": {"columns": "the atom (and its neighbours), its distance from the defect in Å, C_Q in MHz in the perfect film in r²SCAN, the same here in r²SCAN, LAK and HSE06, and η here in r²SCAN", "rows": ["In 0 (4 O and 1 H, was 5 O) 1.94 282 264 260 279 0.66", "In 7 (4 O and 1 H, was 5 O) 2.06 -251 291 287 305 0.65", "In 23 (5 O and 1 H, was 5 O) 2.23 230 209 -208 219 1.00", "O 105 (In3) 2.35 4.76 6.13 5.57 6.47 0.34", "O 116 (In4, was In3) 2.47 4.42 2.67 2.47 2.81 0.56", "O 153 (In3Ga) 2.57 1.64 -2.38 -2.31 -2.46 0.27", "O 142 (In3) 2.66 5.31 4.72 4.35 4.96 0.70", "O 168 (In2Ga) 2.69 5.74 4.74 4.43 4.96 0.31", "O 111 (In3) 2.73 5.60 5.10 4.66 5.36 0.56", "O 149 (In4) 2.76 2.61 -2.82 -2.67 -2.91 0.80", "O 135 (In2Ga) 2.77 4.92 6.19 5.77 6.42 0.34", "O 154 (In3) 3.24 6.51 5.99 5.50 6.29 0.27", "In 35 (5 O) 3.27 266 223 221 234 0.31", "O 167 (In4) 3.32 2.08 -1.91 -1.70 -2.03 0.98", "O 118 (In3Zn) 3.38 2.28 2.49 2.43 2.56 0.70", "O 129 (In3) 3.46 3.47 4.73 4.40 4.99 0.26", "In 21 (6 O) 3.63 126 -182 -181 -193 0.81", "O 172 (In2Ga) 3.63 4.95 5.20 4.89 5.43 0.22", "In 20 (5 O, was 4 O) 3.70 -256 220 216 230 0.52", "In 39 (5 O, was 4 O) 3.71 210 255 254 265 0.63", "O 93 (In2Zn2) 3.74 1.76 2.56 2.39 2.61 0.74", "O 148 (In3Zn) 3.94 1.82 -2.54 -2.41 -2.64 0.66", "In 22 (6 O, was 5 O) 3.98 226 -179 -178 -190 0.52"]}, "run_times": ["r²SCAN ground state, with core levels and field gradients, in VASP, 2 runs (174 to 175 atoms): 475 to 549 s each on 16 vCPUs (Intel Xeon).", "LAK ground state, with core levels and field gradients, in VASP (175 atoms): 930 s on 16 vCPUs (AMD EPYC).", "HSE06 ground state, with core levels and field gradients, in VASP (175 atoms): 2,990 s on 16 vCPUs (AMD EPYC)."]}